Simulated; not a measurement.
{"formula": "CdZn4Se5", "space_group": "I-4m2", "property": "effective masses", "method": {"name": "r²SCAN without spin–orbit coupling or phonons, as the bare bands' conductivity masses, averaged over each edge's carriers at 300 K", "program": "The DFT code and BoltzTraP2 26.3.1", "known_error": "In our tests against HSE06 with spin–orbit coupling, r²SCAN's mean masses were 8% off for the electrons of 12 semiconductors and 13% off for the holes of nine, which were mostly too light."}, "notes": ["A carrier's mass is the harmonic mean over directions.", "The distance to the next band is the least at one k-point, among the states within 0.1 eV of the edge.", "Spin–orbit coupling splits a degenerate valence top, and can make the holes' density-of-states mass lighter.", "The remaining notes are on the crystal's structure and ground state.", "The gap in r²SCAN is typically 20 to 30% too narrow, by our tests."], "caution": "The crystal's structure or ground state is in some doubt; see the notes after the results.", "values": {"electron_mass_mₑ": 0.13, "electron_masses_by_direction_mₑ": {"in the ab plane": 0.13, "along c": 0.13}, "electron_density_of_states_mass_mₑ": 0.12, "effective_density_of_conduction_states_at_300_K_per_cm3": 1.1e+18, "conduction_bottom_at": "Γ", "distance_to_the_next_conduction_band_eV": 1.65, "hole_mass_mₑ": 0.73, "hole_masses_by_direction_mₑ": {"in the ab plane": 0.69, "along c": 0.84}, "hole_density_of_states_mass_mₑ": 1.6, "effective_density_of_valence_states_at_300_K_per_cm3": 5e+19, "valence_top_at": "Γ", "distance_to_the_next_valence_band_eV": 0.0}, "structure": {"cell": {"a": 4.058, "c": 28.981}, "sites": [["Cd", "2a", 0, 0, 0], ["Zn", "4e", 0, 0, 0.2019], ["Zn", "4e", 0, 0, 0.3944], ["Se", "2c", 0, 0.5, 0.25], ["Se", "4f", 0, 0.5, 0.0578], ["Se", "4f", 0, 0.5, 0.6538]], "relaxed_in": "r²SCAN", "starting_structure": "a calculated one from the Materials Project"}, "ground_state": {"method": "r²SCAN", "program": "dft", "energy_above_hull_meV_per_atom": 9, "magnetic_order": "none"}, "notes_on_the_results": {"notes": ["Two bands meet at the valence top.", "The remaining notes are on the crystal's structure and ground state.", "Learned potentials relaxed some other structures of this formula and put them higher, and DFT didn't calculate them, so one may still be lower."]}, "run_times": {"this_property": ["r²SCAN single point with band energies, 2 runs (10 atoms, 49 k-points): 12 s (bands at 30 k-points) and 35 s (bands at 79 k-points) on 4 vCPUs (AMD EPYC).", "r²SCAN single point with band energies, 4 runs (10 atoms, 49 k-points): from 17 s (bands at 197 k-points) to 52 s (bands at 254 k-points) on 16 vCPUs, summing to 2.0 min.", "BoltzTraP2, band interpolation and Boltzmann transport (10 atoms, 5 bands, 536 irreducible k-points): 10 s on 4 vCPUs (Intel Xeon).", "Together these used 36 vCPU-minutes."]}}